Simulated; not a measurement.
{"formula": "Mg5Ga3", "space_group": "Cmmm", "property": "electric field gradients and quadrupole couplings", "method": {"name": "r²SCAN", "program": "dft", "known_error": "In our tests on 74 crystals, 83 quadrupole couplings of various elements lay typically 10% from the measured ones, and within 25% four times in five, though small ones can be far off."}, "notes": ["The gradients are for atoms at rest. Vzz is the tensor's principal value of largest size. A coupling is the size of eQVzz/h, for the isotope's tabulated quadrupole moment Q (Stone, IAEA, INDC(NDS)-0833, 2021). A site's number counts its element's sites in the structure's order."], "caution": "Some of these results are doubtful; see the notes after them.", "structure": {"cell": {"a": 8.058, "b": 8.829, "c": 4.359}, "sites": [["Mg", "2a", 0, 0, 0], ["Mg", "4e", 0.25, 0.25, 0], ["Mg", "4h", 0.2815, 0, 0.5], ["Ga", "2b", 0.5, 0, 0], ["Ga", "4j", 0, 0.22, 0.5]], "relaxed_in": "r²SCAN", "starting_structure": "a calculated one from the Alexandria database"}, "values": {"sites": {"Mg1": {"Vzz_1e21_V_per_m2": 0.42, "asymmetry": 0.49, "isotope": "25Mg", "quadrupole_coupling_size_MHz": 2.0, "highest_NQR_line_MHz": 0.576}, "Mg2": {"Vzz_1e21_V_per_m2": 0.32, "asymmetry": 0.4, "isotope": "25Mg", "quadrupole_coupling_size_MHz": 1.56, "highest_NQR_line_MHz": 0.453}, "Mg3": {"Vzz_1e21_V_per_m2": 0.23, "asymmetry": 0.53, "isotope": "25Mg", "quadrupole_coupling_size_MHz": 1.11, "highest_NQR_line_MHz": 0.317}, "Ga1": {"Vzz_1e21_V_per_m2": 4.95, "asymmetry": 0.88, "Vzz_axis": "along b", "isotope": "69Ga", "quadrupole_coupling_size_MHz": 20.4, "highest_NQR_line_MHz": 11.5}, "Ga2": {"Vzz_1e21_V_per_m2": 2.48, "asymmetry": 0.01, "Vzz_axis": "along b", "isotope": "69Ga", "quadrupole_coupling_size_MHz": 10.2, "highest_NQR_line_MHz": 5.12}}}, "ground_state": {"method": "r²SCAN", "program": "dft", "energy_above_hull_meV_per_atom": 53, "magnetic_order": "none"}, "notes_on_the_results": {"notes": ["By Löwdin's projections, Ga1's p orbital along the axis of Vzz holds 0.82 electrons, and the two across it 1.10 each on average; Ga2's p orbital along the axis of Vzz holds 0.97 electrons, and the two across it 1.12 each on average. These counts move charge from anions to cations, so they compare only between sites with like neighbours, and to about 0.03 electron. In our tests such counts followed large changes of a gradient, but not always those of about 10%.", "At Mg1, Mg2 and Mg3, a coarser mesh of k-points may change the gradient by up to a quarter, or by 0.04 × 10²¹ V/m² where it is small.", "Where the asymmetry is near 1, Vzz's sign and axis say little.", "The remaining notes are on the crystal's structure and ground state.", "Another structure of this formula, one built by analogy with a form of Ca₅Ga₃, in space group I4/mcm, lies 23 meV per atom below the crystal."]}, "run_times": {"this_property": ["r²SCAN single point with electric field gradients, 2 runs (8 atoms): 12 s (2,600 k-points) and 20 s (1,296 k-points) on 16 vCPUs.", "r²SCAN single point (8 atoms, 588 k-points): 14 s on 4 vCPUs (AMD EPYC).", "Together these used 9.5 vCPU-minutes."]}}